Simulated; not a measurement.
{"formula": "Zr3NbV8", "space_group": "R3m", "property": "electric field gradients and quadrupole couplings", "method": {"name": "r²SCAN", "program": "dft", "known_error": "In our tests on 74 crystals, none a known magnet or with a U, 83 quadrupole couplings lay typically 10% from the measured ones, but small ones can be far off, and in four salts with nearly degenerate d orbitals Fe's Mössbauer splittings were mostly 1.6 to 3 times too large."}, "notes": ["The gradients are for atoms at rest. Vzz is the tensor's principal value of largest size. A coupling is the size of eQVzz/h, for the isotope's tabulated quadrupole moment Q (Stone, IAEA, INDC(NDS)-0833, 2021). A site's number counts its element's sites in the structure's order.", "The gradients are those of the magnetic state, whose order, uneven filling of the orbitals or slight distortion can give a site a gradient or an asymmetry that the structure's symmetry forbids. Where it makes a site's atoms differ, the largest is given. An NQR line leaves out the hyperfine field of that order, which would split it.", "The remaining notes are on the crystal's structure and ground state.", "r²SCAN can give a metal moments that are too large, or that the real one lacks, and can choose the wrong order."], "caution": "Some of these results are doubtful; see the notes after them.", "values": {"sites": {"Zr1": {"Vzz_1e21_V_per_m2": 1.75, "asymmetry": 0.0, "isotope": "91Zr", "quadrupole_coupling_size_MHz": 7.44, "highest_NQR_line_MHz": 2.23}, "Zr2": {"Vzz_1e21_V_per_m2": -1.44, "asymmetry": 0.0, "isotope": "91Zr", "quadrupole_coupling_size_MHz": 6.12, "highest_NQR_line_MHz": 1.83}, "Zr3": {"Vzz_1e21_V_per_m2": -2.69, "asymmetry": 0.0, "isotope": "91Zr", "quadrupole_coupling_size_MHz": 11.4, "highest_NQR_line_MHz": 3.43}, "Nb": {"Vzz_1e21_V_per_m2": -0.1, "asymmetry": 0.0, "Vzz_axis": "along c (towards a neighbouring Zr)", "isotope": "93Nb", "quadrupole_coupling_size_MHz": 0.738, "highest_NQR_line_MHz": 0.123}, "V1": {"Vzz_1e21_V_per_m2": 1.61, "asymmetry": 0.0, "isotope": "51V", "quadrupole_coupling_size_MHz": 2.03, "highest_NQR_line_MHz": 0.434}, "V2": {"Vzz_1e21_V_per_m2": -0.24, "asymmetry": 0.0, "isotope": "51V", "quadrupole_coupling_size_MHz": 0.306, "highest_NQR_line_MHz": 0.066}, "V3": {"Vzz_1e21_V_per_m2": 0.98, "asymmetry": 0.18, "isotope": "51V", "quadrupole_coupling_size_MHz": 1.24, "highest_NQR_line_MHz": 0.264}, "V4": {"Vzz_1e21_V_per_m2": -1.29, "asymmetry": 0.27, "isotope": "51V", "quadrupole_coupling_size_MHz": 1.63, "highest_NQR_line_MHz": 0.346}}}, "structure": {"cell": {"a": 5.184, "c": 25.502}, "sites": [["Zr", "3a", 0, 0, 0], ["Zr", "3a", 0, 0, 0.1252], ["Zr", "3a", 0, 0, 0.503], ["Nb", "3a", 0, 0, 0.626], ["V", "3a", 0, 0, 0.3135], ["V", "3a", 0, 0, 0.8141], ["V", "9b", 0.1652, 0.8348, 0.8992], ["V", "9b", 0.1686, 0.8314, 0.3944]], "relaxed_in": "r²SCAN", "starting_structure": "a calculated one from the Alexandria database"}, "ground_state": {"method": "r²SCAN", "program": "dft", "energy_above_hull_meV_per_atom": 64, "magnetic_order": "ferrimagnetic", "kind_of_order_is_decided_in_this_method": false}, "notes_on_the_results": {"notes": ["At Nb, a coarser mesh of k-points changes the gradient by 15%.", "By Löwdin's projections, Nb's d orbitals hold 4.39 electrons, and dxy + dx²−y² − (dxz + dyz)/2 − dz² is −0.02, with z along the axis of Vzz. These counts move charge from anions to cations, so they compare only between sites with like neighbours, and to about 0.03 electron. A positive imbalance makes Vzz more positive, but uneven p orbitals, which aren't counted, often outweigh it.", "At Zr1, Zr2, Zr3, V1, V2, V3 and V4, a coarser mesh of k-points may change the gradient by up to a quarter, or by 0.04 × 10²¹ V/m² where it is small.", "The remaining notes are on the crystal's structure and ground state.", "The magnetic order is undecided, since the lowest states are too close to rank with confidence."]}, "run_times": {"this_property": ["r²SCAN single point with electric field gradients, 2 runs (12 atoms, spin-polarised): 48 s (500 k-points) and 81 s (864 k-points) on 16 vCPUs (AMD EPYC).", "r²SCAN single point (12 atoms, 512 k-points, spin-polarised): 65 s on 16 vCPUs (AMD EPYC).", "Together these used 52 vCPU-minutes."]}}